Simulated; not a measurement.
{"formula": "ZrTi2AgN", "space_group": "P4/mmm", "property": "electric field gradients and quadrupole couplings", "method": {"name": "r²SCAN", "program": "dft", "known_error": "In our tests on 74 crystals, none a known magnet or with a U, 83 quadrupole couplings lay typically 10% from the measured ones, but small ones can be far off, and in four salts with nearly degenerate d orbitals Fe's Mössbauer splittings were mostly 1.6 to 3 times too large."}, "notes": ["The gradients are for atoms at rest. Vzz is the tensor's principal value of largest size. A coupling is the size of eQVzz/h, for the isotope's tabulated quadrupole moment Q (Stone, IAEA, INDC(NDS)-0833, 2021).", "The gradients are those of the magnetic state, whose order, uneven filling of the orbitals or slight distortion can give a site a gradient or an asymmetry that the structure's symmetry forbids. Where it makes a site's atoms differ, the largest is given. An NQR line leaves out the hyperfine field of that order, which would split it.", "The remaining notes are on the crystal's structure and ground state.", "r²SCAN can give a metal moments that are too large, or that the real one lacks, and can choose the wrong order."], "caution": "Some of these results are doubtful; see the notes after them.", "structure": {"cell": {"a": 4.144, "c": 4.483}, "sites": [["Zr", "1a", 0, 0, 0], ["Ti", "2e", 0, 0.5, 0.5], ["Ag", "1c", 0.5, 0.5, 0], ["N", "1b", 0, 0, 0.5]], "relaxed_in": "r²SCAN", "starting_structure": "a calculated one from the Alexandria database"}, "values": {"sites": {"Zr": {"Vzz_1e21_V_per_m2": -10.3, "asymmetry": 0.0, "isotope": "91Zr", "quadrupole_coupling_size_MHz": 43.7, "highest_NQR_line_MHz": 13.1}, "Ti": {"Vzz_1e21_V_per_m2": -7.96, "asymmetry": 0.09, "isotope": "49Ti", "quadrupole_coupling_size_MHz": 47.5, "highest_NQR_line_MHz": 10.2}, "Ag": {"Vzz_1e21_V_per_m2": 0.53, "asymmetry": 0.0}, "N": {"Vzz_1e21_V_per_m2": 0.4, "asymmetry": 0.0, "Vzz_axis": "along c (towards a neighbouring Zr)", "isotope": "14N", "quadrupole_coupling_size_MHz": 0.199, "highest_NQR_line_MHz": 0.149}}}, "ground_state": {"method": "r²SCAN", "program": "dft", "energy_above_hull_meV_per_atom": 75, "magnetic_order": "antiferromagnetic"}, "notes_on_the_results": {"notes": ["By Löwdin's projections, N's p orbital along the axis of Vzz holds 1.42 electrons, and the two across it 1.44 each on average. These counts move charge from anions to cations, so they compare only between sites with like neighbours, and to about 0.03 electron. In our tests an imbalance of under 0.2 electron followed the gradient poorly.", "At Zr, Ti and Ag, a coarser mesh of k-points may change the gradient by up to a quarter, or by 0.04 × 10²¹ V/m² where it is small."]}, "run_times": {"this_property": ["r²SCAN single point with electric field gradients, 2 runs (10 atoms, spin-polarised): 29 s (2,560 k-points) and 37 s (1,210 k-points) on 16 vCPUs.", "r²SCAN single point (10 atoms, 576 k-points, spin-polarised): 66 s on 4 vCPUs (Intel Xeon).", "Together these used 22 vCPU-minutes."]}}